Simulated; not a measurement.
{"material": "Au on ZnSe(001)", "family": "semiconductors under one contact", "design": {"semiconductor": "ZnSe", "face": "(001)", "contact": "Au"}, "name": "Au on ZnSe(001)", "semiconductor": "ZnSe", "semiconductor_face": "(001)", "contact": "Au", "contact_structure": "fcc", "contact_space_group": "Fm-3m", "spin": "none, so any magnetic order is left out", "terminating_element": null, "segregated_element": null, "method": "Periodic cells of alternating semiconductor and contact, each with two interfaces and its own orientation of the contact, which takes the strain. The learned potential PET-MAD chose each cell's endings and arrangement. Our DFT code then relaxed all but the semiconductor's middle in r²SCAN (PAW, 480 eV). A barrier joins r²SCAN's Fermi level to the bulk's HSE06 band edges through the electrostatic potential in that middle, with spin–orbit coupling in the valence edge. It and the interface energy are means of the cell's two interfaces. The interface energy is against the bulk semiconductor and the strained contact, whose strain energy is the learned potential's, at the chemical potentials given, and against the pure element for any added atoms. A relaxation has settled once its forces are under 0.12 eV/Å and the next step promises under 0.03 eV, or once they are under 0.35 eV/Å and two steps have gained under 0.03 eV.", "check_against_measurements": {"summary": "The calculated electron barriers were compared with 84 published values, for cleanly laid metals and a few silicides on 16 semiconductors, and their difference between two semiconductors under one contact was 0.42 eV off (root mean square), or 0.38 eV without two partly finished cases. Diamond, SiC, GaN and ZnO were then set aside, as their barriers had been 0.6 to 1.2 eV off in separate checks of changing the contact, and on the other eleven it was 0.30 eV off, against 0.58 eV for predicting none, with barriers that were 0.16 eV too low on average, and nearly 0.4 eV on ZnS, ZnTe and CdTe. The difference between two contacts on one III–V crystal was worse than predicting none, and so was that between two nitrides or other such compounds on Si or Ge. On Ge, counting a later comparison, six of the seven contacts that were calculated under 0.35 eV measure 0.49 to 0.60. The ordered alloys, InAs, GaSb, AlSb, AlP, BP, BAs, BeTe, CdSe, the polar faces of CdS, compound contacts on any of these but Si and Ge, hole barriers, interface energies and the effect of changing the face are unchecked.", "properties": {"electron barrier": {"bar": "missed, with an error in a change of 0.42 eV, against a bar of 0.40 and 1.50 for predicting no change, once two partly finished cases are counted", "least_change_taken_as_resolved": "0.45 eV"}}, "failed": {"a barrier's change between two contacts on one III–V crystal": "an error in a change of 0.22 eV, against a bar of 0.40 and 0.17 for predicting no change", "a barrier's change between two nitrides or other such compounds on Si or Ge": "an error in a change of 0.36 eV, against a bar of 0.40 and 0.26 for predicting no change"}}, "notes": ["every interface is clean and at 0 K; the search lets the outer 3 to 4 Å of each crystal mix, which for a reactive metal can take up most or all of the contact, as that may be only 11 Å thick", "the search is short and can miss the lowest arrangement, and the barriers have no image lowering or band bending", "VASP supplied the band edges' small steps from the k-mesh to the true extrema, and the spin–orbit shift", "the k-mesh is shifted to leave out the zone's centre, so states at a band's very edge aren't sampled; a negative barrier means that the Fermi level lies in the band, and its size is rough"], "electron_barrier_eV": 1.17, "hole_barrier_eV": 1.12, "hse06_band_gap_eV": 2.29, "interface_energy_J_per_m2": 0.82, "values_are": "means over the cells", "cells_without_a_result": 0, "barrier_standard_error_eV": 0.07, "barrier_standard_error_is": "from the 0.14 eV by which such a contact's cells usually scatter", "chemical_potentials_against_the_elements_eV": {"Zn": -0.85, "Se": -0.85, "Au": 0.0}, "cells": [{"contact_face": "(100)", "contact_strains_percent": [-2.8, -2.8], "area_angstrom2": 64.2, "formula": "Au57Se28Zn31", "electron_barrier_eV": 1.11, "hole_barrier_eV": 1.18, "interface_energy_J_per_m2": 0.66, "rough_electron_barriers_at_the_semiconductors_upper_and_lower_faces_from_the_field_in_its_middle_eV": [1.17, 1.05], "k_mesh": [4, 4, 1], "largest_force_eV_per_angstrom": 0.046, "relaxation_settled": true, "thickest_mixed_layer_angstrom": 0.0, "contact_atoms": 57, "contact_atoms_over_3.6_angstrom_from_the_semiconductors": 40, "structure_from_the_learned_potential": {"lattice_angstrom": [[8.015, 0.0, 0.0], [0.0, 8.015, 0.0], [2.012, 2.038, 36.877]], "species": ["Au", "Au", "Au", "Au", "Au", "Au", "Au", "Au", "Au", "Au", "Au", "Au", "Au", "Au", "Au", "Au", "Zn", "Zn", "Zn", "Zn", "Se", "Se", "Se", "Se", "Zn", "Zn", "Zn", "Zn", "Se", "Se", "Se", "Se", "Zn", "Zn", "Zn", "Zn", "Se", "Se", "Se", "Se", "Zn", "Zn", "Zn", "Zn", "Se", "Se", "Se", "Se", "Zn", "Zn", "Zn", "Zn", "Se", "Se", "Se", "Se", "Zn", "Zn", "Zn", "Zn", "Se", "Se", "Se", "Se", "Zn", "Zn", "Zn", "Zn", "Se", "Se", "Se", "Se", "Au", "Zn", "Zn", "Zn", "Au", "Au", "Au", "Au", "Au", "Au", "Au", "Au", "Au", "Au", "Au", "Au", "Au", "Au", "Au", "Au", "Au", "Au", "Au", "Au", "Au", "Au", "Au", "Au", "Au", "Au", "Au", "Au", "Au", "Au", "Au", "Au", "Au", "Au", "Au", "Au", "Au", "Au", "Au", "Au"], "cartesian_positions_angstrom": [[4.009, 3.991, -14.085], [4.009, 7.998, -14.084], [0.002, 7.998, -14.084], [0.002, 3.991, -14.084], [6.013, 5.994, -14.066], [2.006, 1.987, -14.066], [6.013, 1.987, -14.066], [2.005, 5.994, -14.066], [2.001, 3.995, -11.917], [2.0, 8.002, -11.917], [6.008, 8.002, -11.917], [6.007, 3.995, -11.917], [-0.003, 1.99, -11.777], [4.004, 1.99, -11.777], [-0.003, 5.997, -11.777], [4.004, 5.997, -11.777], [2.001, 2.002, -10.033], [6.008, 2.002, -10.033], [2.001, 6.009, -10.033], [6.008, 6.009, -10.033], [6.014, 4.005, -8.514], [2.007, 4.005, -8.514], [6.014, 8.012, -8.514], [2.007, 8.012, -8.514], [4.011, 4.007, -7.084], [0.003, -0.001, -7.084], [4.011, -0.001, -7.084], [0.003, 4.006, -7.084], [4.007, 6.01, -5.675], [4.007, 2.003, -5.675], [0.0, 6.01, -5.675], [0.0, 2.003, -5.675], [6.011, 2.004, -4.25], [6.011, 6.011, -4.25], [2.004, 2.004, -4.25], [2.004, 6.011, -4.25], [6.011, 4.007, -2.834], [6.011, 8.014, -2.834], [2.004, 4.007, -2.834], [2.004, 8.014, -2.834], [0.0, 8.014, -1.417], [0.0, 4.007, -1.417], [4.007, 8.014, -1.417], [4.007, 4.007, -1.417], [0.0, 2.004, 0.0], [0.0, 6.011, 0.0], [4.007, 2.004, 0.0], [4.007, 6.011, 0.0], [2.004, 6.011, 1.417], [2.004, 2.004, 1.417], [6.011, 6.011, 1.417], [6.011, 2.004, 1.417], [2.004, 8.014, 2.834], [2.004, 4.007, 2.834], [6.011, 8.014, 2.834], [6.011, 4.007, 2.834], [4.007, 4.007, 4.25], [4.007, 8.014, 4.25], [0.0, 4.007, 4.25], [0.0, 0.0, 4.25], [4.005, 6.009, 5.679], [4.005, 2.005, 5.678], [-0.002, 6.001, 5.666], [-0.002, 2.013, 5.666], [1.997, 2.011, 7.085], [1.998, 6.007, 7.085], [6.013, 2.012, 7.085], [6.014, 6.007, 7.085], [1.949, 0.001, 8.478], [6.064, 0.002, 8.476], [2.013, 4.008, 8.532], [5.993, 4.008, 8.531], [4.007, 8.013, 10.003], [-0.002, 0.002, 9.987], [-0.004, 4.012, 10.018], [4.004, 4.014, 10.079], [0.003, 2.002, 11.763], [0.005, 6.023, 11.765], [6.005, 0.005, 11.91], [2.014, 0.008, 11.913], [1.972, 4.012, 11.928], [4.011, 2.079, 11.939], [6.049, 4.014, 11.928], [4.01, 5.945, 11.941], [0.007, 0.011, 14.016], [0.007, 4.018, 14.091], [4.015, 0.011, 14.093], [1.997, 6.027, 14.12], [6.032, 2.008, 14.118], [6.032, 6.028, 14.119], [1.998, 2.009, 14.12], [4.016, 4.018, 14.133], [2.01, 4.021, 16.278], [0.011, 2.011, 16.274], [2.01, 0.014, 16.264], [0.011, 6.031, 16.274], [6.028, 4.021, 16.278], [4.019, 2.016, 16.288], [6.028, 0.013, 16.263], [4.019, 6.026, 16.288], [0.013, 4.022, 18.454], [6.025, 2.017, 18.452], [0.013, 0.015, 18.45], [6.025, 6.027, 18.452], [4.02, 4.022, 18.456], [2.015, 2.017, 18.452], [4.02, 0.015, 18.451], [2.015, 6.027, 18.452], [6.023, 4.023, 20.622], [4.02, 2.019, 20.636], [6.023, 0.016, 20.622], [4.02, 6.027, 20.636], [2.016, 4.023, 20.622], [0.013, 2.019, 20.637], [2.016, 0.016, 20.622], [0.012, 6.027, 20.637]]}, "structure_relaxed_in_r2scan": {"lattice_angstrom": [[8.015, 0.0, 0.0], [0.0, 8.015, 0.0], [2.015, 2.035, 36.944]], "species": ["Au", "Au", "Au", "Au", "Au", "Au", "Au", "Au", "Au", "Au", "Au", "Au", "Au", "Au", "Au", "Au", "Zn", "Zn", "Zn", "Zn", "Se", "Se", "Se", "Se", "Zn", "Zn", "Zn", "Zn", "Se", "Se", "Se", "Se", "Zn", "Zn", "Zn", "Zn", "Se", "Se", "Se", "Se", "Zn", "Zn", "Zn", "Zn", "Se", "Se", "Se", "Se", "Zn", "Zn", "Zn", "Zn", "Se", "Se", "Se", "Se", "Zn", "Zn", "Zn", "Zn", "Se", "Se", "Se", "Se", "Zn", "Zn", "Zn", "Zn", "Se", "Se", "Se", "Se", "Au", "Zn", "Zn", "Zn", "Au", "Au", "Au", "Au", "Au", "Au", "Au", "Au", "Au", "Au", "Au", "Au", "Au", "Au", "Au", "Au", "Au", "Au", "Au", "Au", "Au", "Au", "Au", "Au", "Au", "Au", "Au", "Au", "Au", "Au", "Au", "Au", "Au", "Au", "Au", "Au", "Au", "Au", "Au", "Au"], "cartesian_positions_angstrom": [[4.005, 3.997, -14.105], [4.005, 7.998, -14.105], [0.005, 7.999, -14.106], [0.005, 3.997, -14.105], [6.012, 5.998, -14.06], [2.005, 1.99, -14.071], [6.012, 1.99, -14.068], [2.005, 5.997, -14.074], [2.002, 3.998, -11.899], [2.002, 8.006, -11.898], [6.009, 8.01, -11.9], [6.009, 3.995, -11.9], [0.002, 1.995, -11.795], [4.003, 1.995, -11.795], [-0.0, 6.002, -11.787], [4.004, 6.002, -11.787], [2.002, 2.001, -10.024], [6.01, 2.001, -10.026], [2.002, 6.008, -10.024], [6.01, 6.008, -10.028], [6.011, 4.005, -8.508], [2.004, 4.005, -8.499], [6.011, 8.014, -8.508], [2.004, 8.015, -8.499], [4.006, 4.006, -7.082], [0.002, 0.001, -7.082], [4.006, 0.002, -7.082], [0.002, 4.006, -7.082], [4.009, 6.011, -5.667], [4.009, 2.004, -5.664], [-0.001, 6.011, -5.667], [-0.002, 2.004, -5.664], [6.011, 2.004, -4.25], [6.011, 6.011, -4.25], [2.004, 2.004, -4.25], [2.004, 6.011, -4.25], [6.011, 4.007, -2.834], [6.011, 8.014, -2.834], [2.004, 4.007, -2.834], [2.004, 8.014, -2.834], [0.0, 8.014, -1.417], [0.0, 4.007, -1.417], [4.007, 8.014, -1.417], [4.007, 4.007, -1.417], [0.0, 2.004, 0.0], [0.0, 6.011, 0.0], [4.007, 2.004, 0.0], [4.007, 6.011, 0.0], [2.004, 6.011, 1.417], [2.004, 2.004, 1.417], [6.011, 6.011, 1.417], [6.011, 2.004, 1.417], [2.004, 8.014, 2.834], [2.004, 4.007, 2.834], [6.011, 8.014, 2.834], [6.011, 4.007, 2.834], [4.007, 4.007, 4.25], [4.007, 8.014, 4.25], [0.0, 4.007, 4.25], [0.0, 0.0, 4.25], [4.007, 6.01, 5.665], [4.007, 2.005, 5.664], [-0.0, 6.004, 5.657], [-0.0, 2.011, 5.657], [2.002, 2.008, 7.074], [2.002, 6.008, 7.074], [6.012, 2.008, 7.074], [6.012, 6.008, 7.074], [1.946, 0.0, 8.462], [6.069, 0.0, 8.461], [2.014, 4.008, 8.504], [5.999, 4.008, 8.504], [4.008, 8.017, 9.996], [0.001, 0.003, 9.993], [-0.0, 4.012, 9.993], [4.007, 4.011, 10.038], [0.003, 2.009, 11.749], [0.003, 6.012, 11.75], [6.027, 0.005, 11.909], [1.993, 0.004, 11.91], [1.97, 4.011, 11.909], [4.01, 2.09, 11.923], [6.05, 4.011, 11.91], [4.01, 5.931, 11.923], [0.007, 0.008, 14.032], [0.007, 4.016, 14.062], [4.014, 0.008, 14.052], [1.999, 6.022, 14.134], [6.03, 2.009, 14.134], [6.03, 6.023, 14.134], [1.999, 2.01, 14.135], [4.015, 4.016, 14.144], [2.007, 4.019, 16.286], [0.01, 2.008, 16.294], [2.011, 0.012, 16.264], [0.011, 6.03, 16.294], [6.029, 4.019, 16.286], [4.018, 2.007, 16.291], [6.025, 0.012, 16.264], [4.018, 6.031, 16.291], [0.013, 4.02, 18.479], [6.024, 2.019, 18.484], [0.013, 0.013, 18.474], [6.024, 6.024, 18.484], [4.02, 4.021, 18.48], [2.015, 2.019, 18.484], [4.02, 0.013, 18.47], [2.015, 6.024, 18.484], [6.026, 4.023, 20.67], [4.02, 2.018, 20.676], [6.027, 0.016, 20.662], [4.02, 6.027, 20.676], [2.015, 4.023, 20.67], [0.013, 2.018, 20.688], [2.014, 0.016, 20.662], [0.013, 6.028, 20.688]]}}, {"contact_face": "(110)", "contact_strains_percent": [3.1, -2.8], "area_angstrom2": 96.3, "formula": "Au70Se48Zn48", "electron_barrier_eV": 1.22, "hole_barrier_eV": 1.07, "interface_energy_J_per_m2": 0.91, "rough_electron_barriers_at_the_semiconductors_upper_and_lower_faces_from_the_field_in_its_middle_eV": [1.35, 1.08], "k_mesh": [4, 2, 1], "largest_force_eV_per_angstrom": 0.035, "relaxation_settled": true, "thickest_mixed_layer_angstrom": 0.0, "contact_atoms": 70, "contact_atoms_over_3.6_angstrom_from_the_semiconductors": 40, "structure_from_the_learned_potential": {"lattice_angstrom": [[8.015, 0.0, 0.0], [0.0, 12.022, 0.0], [2.003, -2.167, 36.102]], "species": ["Au", "Au", "Au", "Au", "Au", "Au", "Au", "Au", "Au", "Au", "Au", "Au", "Au", "Au", "Au", "Au", "Au", "Au", "Au", "Au", "Au", "Au", "Au", "Au", "Zn", "Zn", "Zn", "Zn", "Zn", "Zn", "Se", "Se", "Se", "Se", "Se", "Se", "Zn", "Zn", "Zn", "Zn", "Zn", "Zn", "Se", "Se", "Se", "Se", "Se", "Se", "Zn", "Zn", "Zn", "Zn", "Zn", "Zn", "Se", "Se", "Se", "Se", "Se", "Se", "Zn", "Zn", "Zn", "Zn", "Zn", "Zn", "Se", "Se", "Se", "Se", "Se", "Se", "Zn", "Zn", "Zn", "Zn", "Zn", "Zn", "Se", "Se", "Se", "Se", "Se", "Se", "Zn", "Zn", "Zn", "Zn", "Zn", "Zn", "Se", "Se", "Se", "Se", "Se", "Se", "Zn", "Zn", "Zn", "Zn", "Zn", "Zn", "Se", "Se", "Se", "Se", "Se", "Se", "Zn", "Zn", "Zn", "Zn", "Zn", "Zn", "Se", "Se", "Se", "Se", "Se", "Se", "Au", "Au", "Au", "Au", "Au", "Au", "Au", "Au", "Au", "Au", "Au", "Au", "Au", "Au", "Au", "Au", "Au", "Au", "Au", "Au", "Au", "Au", "Au", "Au", "Au", "Au", "Au", "Au", "Au", "Au", "Au", "Au", "Au", "Au", "Au", "Au", "Au", "Au", "Au", "Au", "Au", "Au", "Au", "Au", "Au", "Au"], "cartesian_positions_angstrom": [[8.009, 2.01, -14.371], [4.001, 2.011, -14.371], [8.008, 11.046, -14.369], [4.0, 11.046, -14.363], [4.0, 4.995, -14.366], [8.008, 4.994, -14.367], [4.0, 8.022, -14.349], [8.006, 8.023, -14.353], [1.996, 6.551, -12.838], [1.996, 9.492, -12.839], [6.003, 6.552, -12.836], [6.003, 9.49, -12.838], [6.006, 0.48, -12.807], [1.998, 0.481, -12.804], [6.007, 3.537, -12.798], [1.998, 3.535, -12.796], [4.005, 2.003, -11.475], [8.008, 2.002, -11.476], [-0.003, 5.093, -11.428], [4.004, 5.091, -11.428], [4.002, 10.951, -11.425], [8.008, 10.95, -11.428], [8.008, 8.024, -11.31], [3.997, 8.024, -11.307], [1.998, 9.936, -10.074], [6.006, 9.936, -10.073], [2.001, 6.091, -10.069], [6.008, 6.089, -10.069], [2.0, 2.006, -9.883], [6.008, 2.005, -9.879], [2.007, 11.966, -8.525], [2.007, 4.06, -8.521], [6.015, 11.965, -8.524], [6.014, 4.059, -8.52], [6.012, 8.013, -8.515], [2.004, 8.014, -8.514], [4.011, -0.007, -7.093], [0.004, -0.007, -7.093], [4.01, 4.011, -7.09], [0.004, 4.012, -7.09], [8.015, 8.014, -7.064], [4.009, 8.014, -7.064], [4.007, 2.002, -5.687], [4.007, 6.009, -5.671], [4.007, 10.019, -5.671], [0.0, 2.002, -5.687], [-0.0, 6.009, -5.671], [-0.0, 10.019, -5.671], [6.011, 10.018, -4.25], [6.011, 2.004, -4.25], [6.011, 6.011, -4.25], [2.004, 10.018, -4.25], [2.004, 2.004, -4.25], [2.004, 6.011, -4.25], [6.011, 12.022, -2.834], [6.011, 4.007, -2.834], [6.011, 8.014, -2.834], [2.004, 12.022, -2.834], [2.004, 4.007, -2.834], [2.004, 8.014, -2.834], [0.0, 8.014, -1.417], [0.0, 0.0, -1.417], [0.0, 4.007, -1.417], [4.007, 8.014, -1.417], [4.007, 0.0, -1.417], [4.007, 4.007, -1.417], [0.0, 10.018, 0.0], [0.0, 2.004, 0.0], [0.0, 6.011, 0.0], [4.007, 10.018, 0.0], [4.007, 2.004, 0.0], [4.007, 6.011, 0.0], [2.004, 6.011, 1.417], [2.004, 10.018, 1.417], [2.004, 2.004, 1.417], [6.011, 6.011, 1.417], [6.011, 10.018, 1.417], [6.011, 2.004, 1.417], [2.004, 8.014, 2.834], [2.004, 12.022, 2.834], [2.004, 4.007, 2.834], [6.011, 8.014, 2.834], [6.011, 12.022, 2.834], [6.011, 4.007, 2.834], [4.007, 4.007, 4.25], [4.007, 8.014, 4.25], [4.007, 0.0, 4.25], [0.0, 4.007, 4.25], [0.0, 8.014, 4.25], [0.0, 0.0, 4.25], [4.001, 6.011, 5.649], [4.006, 10.026, 5.672], [4.012, 1.994, 5.666], [0.001, 6.011, 5.649], [-0.004, 10.026, 5.672], [-0.01, 1.994, 5.667], [6.008, 6.005, 7.053], [2.002, 6.019, 7.067], [2.001, 1.994, 7.074], [2.001, 10.029, 7.096], [6.008, 10.053, 7.101], [6.008, 1.957, 7.104], [6.007, 3.996, 8.454], [6.007, 8.014, 8.457], [2.0, 4.007, 8.463], [2.001, 8.012, 8.488], [2.0, 0.012, 8.527], [6.008, 12.011, 8.599], [8.005, 4.002, 9.869], [4.008, 4.001, 9.87], [7.988, 8.007, 9.888], [4.027, 8.007, 9.891], [3.963, 0.01, 10.016], [0.039, 0.01, 10.017], [7.988, 5.994, 11.269], [4.022, 5.993, 11.27], [0.093, 9.954, 11.347], [3.905, 9.954, 11.349], [0.002, 2.076, 11.361], [3.994, 2.075, 11.361], [6.007, 10.022, 12.716], [1.997, 5.937, 12.885], [6.005, 5.859, 12.923], [1.998, 2.625, 12.945], [6.006, 2.518, 12.945], [1.997, 9.105, 12.981], [3.991, 4.298, 14.285], [-0.001, 4.297, 14.284], [3.959, 7.398, 14.342], [0.033, 7.397, 14.344], [0.009, 1.296, 14.48], [3.984, 1.298, 14.481], [4.015, 10.416, 14.488], [7.996, 10.415, 14.49], [6.003, 8.794, 15.747], [6.002, 5.855, 15.762], [1.997, 11.866, 15.825], [6.004, 11.881, 15.806], [1.996, 5.812, 15.807], [6.002, 2.906, 15.83], [1.994, 2.896, 15.847], [1.997, 8.834, 15.864], [4.014, 7.346, 17.318], [7.99, 7.346, 17.317], [4.009, 10.355, 17.338], [7.996, 10.355, 17.339], [4.005, 1.348, 17.342], [8.0, 1.348, 17.343], [4.007, 4.371, 17.332], [7.995, 4.372, 17.332], [1.995, 8.844, 18.788], [6.002, 8.849, 18.785], [1.996, 11.866, 18.806], [6.003, 11.86, 18.796], [1.995, 2.861, 18.787], [6.002, 2.866, 18.787], [1.994, 5.859, 18.781], [6.002, 5.858, 18.785], [8.005, 10.361, 20.27], [4.001, 10.361, 20.269], [8.004, 1.347, 20.271], [4.003, 1.347, 20.27], [8.008, 4.354, 20.302], [3.998, 4.354, 20.302], [8.004, 7.356, 20.295], [4.001, 7.356, 20.295]]}, "structure_relaxed_in_r2scan": {"lattice_angstrom": [[8.015, 0.0, 0.0], [0.0, 12.022, 0.0], [2.0, -2.162, 36.083]], "species": ["Au", "Au", "Au", "Au", "Au", "Au", "Au", "Au", "Au", "Au", "Au", "Au", "Au", "Au", "Au", "Au", "Au", "Au", "Au", "Au", "Au", "Au", "Au", "Au", "Zn", "Zn", "Zn", "Zn", "Zn", "Zn", "Se", "Se", "Se", "Se", "Se", "Se", "Zn", "Zn", "Zn", "Zn", "Zn", "Zn", "Se", "Se", "Se", "Se", "Se", "Se", "Zn", "Zn", "Zn", "Zn", "Zn", "Zn", "Se", "Se", "Se", "Se", "Se", "Se", "Zn", "Zn", "Zn", "Zn", "Zn", "Zn", "Se", "Se", "Se", "Se", "Se", "Se", "Zn", "Zn", "Zn", "Zn", "Zn", "Zn", "Se", "Se", "Se", "Se", "Se", "Se", "Zn", "Zn", "Zn", "Zn", "Zn", "Zn", "Se", "Se", "Se", "Se", "Se", "Se", "Zn", "Zn", "Zn", "Zn", "Zn", "Zn", "Se", "Se", "Se", "Se", "Se", "Se", "Zn", "Zn", "Zn", "Zn", "Zn", "Zn", "Se", "Se", "Se", "Se", "Se", "Se", "Au", "Au", "Au", "Au", "Au", "Au", "Au", "Au", "Au", "Au", "Au", "Au", "Au", "Au", "Au", "Au", "Au", "Au", "Au", "Au", "Au", "Au", "Au", "Au", "Au", "Au", "Au", "Au", "Au", "Au", "Au", "Au", "Au", "Au", "Au", "Au", "Au", "Au", "Au", "Au", "Au", "Au", "Au", "Au", "Au", "Au"], "cartesian_positions_angstrom": [[8.01, 2.004, -14.37], [4.002, 2.011, -14.366], [8.009, 11.053, -14.377], [4.002, 11.055, -14.363], [4.002, 4.982, -14.372], [8.009, 4.988, -14.365], [4.002, 8.016, -14.36], [8.009, 8.025, -14.375], [1.994, 6.568, -12.833], [1.994, 9.479, -12.839], [6.011, 6.569, -12.832], [6.011, 9.478, -12.838], [6.006, 0.466, -12.803], [2.001, 0.466, -12.802], [6.007, 3.552, -12.796], [2.0, 3.551, -12.794], [4.005, 2.009, -11.484], [8.01, 2.002, -11.489], [-0.003, 5.108, -11.425], [4.004, 5.114, -11.438], [4.003, 10.928, -11.427], [8.01, 10.94, -11.429], [8.011, 8.023, -11.31], [4.002, 8.025, -11.308], [1.999, 9.936, -10.063], [6.007, 9.936, -10.063], [2.003, 6.096, -10.059], [6.005, 6.094, -10.059], [1.995, 2.004, -9.904], [6.013, 2.004, -9.903], [2.004, 11.972, -8.528], [2.003, 4.058, -8.529], [6.011, 11.971, -8.528], [6.012, 4.058, -8.528], [6.008, 8.016, -8.5], [2.005, 8.017, -8.499], [4.008, -0.006, -7.101], [0.001, -0.005, -7.102], [4.008, 4.012, -7.103], [0.001, 4.013, -7.101], [8.014, 8.015, -7.061], [4.007, 8.015, -7.057], [4.007, 2.004, -5.686], [4.007, 6.006, -5.666], [4.007, 10.023, -5.664], [-0.0, 2.003, -5.685], [-0.0, 6.008, -5.666], [-0.0, 10.022, -5.666], [6.011, 10.018, -4.25], [6.011, 2.004, -4.25], [6.011, 6.011, -4.25], [2.004, 10.018, -4.25], [2.004, 2.004, -4.25], [2.004, 6.011, -4.25], [6.011, 12.022, -2.834], [6.011, 4.007, -2.834], [6.011, 8.014, -2.834], [2.004, 12.022, -2.834], [2.004, 4.007, -2.834], [2.004, 8.014, -2.834], [0.0, 8.014, -1.417], [0.0, 0.0, -1.417], [0.0, 4.007, -1.417], [4.007, 8.014, -1.417], [4.007, 0.0, -1.417], [4.007, 4.007, -1.417], [0.0, 10.018, 0.0], [0.0, 2.004, 0.0], [0.0, 6.011, 0.0], [4.007, 10.018, 0.0], [4.007, 2.004, 0.0], [4.007, 6.011, 0.0], [2.004, 6.011, 1.417], [2.004, 10.018, 1.417], [2.004, 2.004, 1.417], [6.011, 6.011, 1.417], [6.011, 10.018, 1.417], [6.011, 2.004, 1.417], [2.004, 8.014, 2.834], [2.004, 12.022, 2.834], [2.004, 4.007, 2.834], [6.011, 8.014, 2.834], [6.011, 12.022, 2.834], [6.011, 4.007, 2.834], [4.007, 4.007, 4.25], [4.007, 8.014, 4.25], [4.007, 0.0, 4.25], [0.0, 4.007, 4.25], [0.0, 8.014, 4.25], [0.0, 0.0, 4.25], [4.003, 6.012, 5.656], [4.007, 10.025, 5.674], [4.012, 1.995, 5.67], [0.0, 6.012, 5.656], [-0.004, 10.025, 5.674], [-0.009, 1.995, 5.67], [6.009, 6.005, 7.066], [2.002, 6.02, 7.078], [2.002, 1.995, 7.08], [2.002, 10.028, 7.1], [6.009, 10.05, 7.106], [6.009, 1.963, 7.11], [6.007, 3.998, 8.47], [6.007, 8.015, 8.472], [2.0, 4.007, 8.474], [2.0, 8.015, 8.498], [2.0, 0.012, 8.529], [6.008, 12.013, 8.594], [8.007, 3.991, 9.88], [4.006, 3.991, 9.88], [7.987, 8.026, 9.899], [4.027, 8.026, 9.9], [3.968, 0.008, 10.008], [0.033, 0.008, 10.008], [7.986, 6.0, 11.26], [4.023, 5.999, 11.261], [0.118, 9.972, 11.353], [3.878, 9.972, 11.353], [0.005, 2.06, 11.355], [3.991, 2.06, 11.355], [6.005, 10.062, 12.689], [1.996, 5.925, 12.885], [6.004, 5.841, 12.922], [1.996, 2.647, 12.95], [6.004, 2.553, 12.943], [1.996, 9.021, 12.999], [3.991, 4.292, 14.294], [-0.001, 4.292, 14.294], [3.961, 7.394, 14.36], [0.03, 7.394, 14.36], [0.002, 1.287, 14.469], [3.99, 1.288, 14.469], [4.017, 10.428, 14.483], [7.99, 10.428, 14.484], [6.002, 8.785, 15.719], [6.002, 5.849, 15.752], [1.996, 11.866, 15.819], [6.003, 11.892, 15.808], [1.995, 5.805, 15.798], [6.002, 2.911, 15.821], [1.994, 2.89, 15.835], [1.996, 8.839, 15.86], [4.017, 7.338, 17.311], [7.987, 7.339, 17.311], [4.01, 10.35, 17.335], [7.995, 10.35, 17.336], [4.002, 1.36, 17.343], [8.002, 1.36, 17.343], [4.009, 4.379, 17.33], [7.995, 4.379, 17.33], [1.995, 8.845, 18.763], [6.002, 8.846, 18.764], [1.995, 11.869, 18.779], [6.002, 11.863, 18.766], [1.994, 2.867, 18.763], [6.002, 2.869, 18.769], [1.994, 5.866, 18.76], [6.002, 5.857, 18.771], [8.003, 10.369, 20.26], [4.0, 10.369, 20.26], [8.006, 1.345, 20.268], [3.997, 1.345, 20.267], [8.01, 4.35, 20.283], [3.993, 4.35, 20.283], [8.001, 7.363, 20.273], [4.002, 7.362, 20.272]]}}, {"contact_face": "(100)", "contact_strains_percent": [-2.8, -2.8], "area_angstrom2": 80.3, "formula": "Au72Se35Zn38", "electron_barrier_eV": 1.13, "hole_barrier_eV": 1.16, "interface_energy_J_per_m2": 0.81, "k_mesh": [4, 4, 1], "largest_force_eV_per_angstrom": 0.03, "relaxation_settled": true, "thickest_mixed_layer_angstrom": 0.0, "contact_atoms": 72, "contact_atoms_over_3.6_angstrom_from_the_semiconductors": 52, "structure_from_the_learned_potential": {"lattice_angstrom": [[4.007, 8.015, 0.0], [-8.015, 4.007, 0.0], [-1.034, -1.24, 37.117]], "species": ["Au", "Au", "Au", "Au", "Au", "Au", "Au", "Au", "Au", "Au", "Au", "Au", "Au", "Au", "Au", "Au", "Au", "Au", "Au", "Au", "Zn", "Au", "Zn", "Zn", "Zn", "Se", "Se", "Se", "Se", "Se", "Zn", "Zn", "Zn", "Zn", "Zn", "Se", "Se", "Se", "Se", "Se", "Zn", "Zn", "Zn", "Zn", "Zn", "Se", "Se", "Se", "Se", "Se", "Zn", "Zn", "Zn", "Zn", "Zn", "Se", "Se", "Se", "Se", "Se", "Zn", "Zn", "Zn", "Zn", "Zn", "Se", "Se", "Se", "Se", "Se", "Zn", "Zn", "Zn", "Zn", "Zn", "Se", "Se", "Se", "Se", "Se", "Zn", "Zn", "Zn", "Zn", "Zn", "Se", "Se", "Se", "Se", "Se", "Zn", "Zn", "Zn", "Zn", "Au", "Au", "Au", "Au", "Au", "Au", "Au", "Au", "Au", "Au", "Au", "Au", "Au", "Au", "Au", "Au", "Au", "Au", "Au", "Au", "Au", "Au", "Au", "Au", "Au", "Au", "Au", "Au", "Au", "Au", "Au", "Au", "Au", "Au", "Au", "Au", "Au", "Au", "Au", "Au", "Au", "Au", "Au", "Au", "Au", "Au", "Au", "Au", "Au", "Au", "Au"], "cartesian_positions_angstrom": [[-4.085, 7.761, -14.283], [-4.878, 2.122, -14.259], [-4.442, 4.915, -14.246], [-3.696, 10.605, -14.249], [-7.288, 5.373, -14.218], [-1.263, 7.308, -14.212], [-2.073, 1.741, -14.187], [1.096, 4.178, -14.175], [1.489, 6.995, -14.156], [-1.641, 4.486, -14.066], [-2.544, 8.92, -12.189], [-6.11, 3.824, -12.1], [-5.576, 6.626, -12.136], [-2.884, 6.119, -12.044], [-5.261, 9.417, -12.081], [0.288, 8.536, -11.912], [-3.292, 3.333, -11.952], [-0.888, 0.156, -11.938], [-0.076, 5.711, -11.759], [-0.346, 2.864, -11.725], [-6.454, 6.014, -9.88], [-1.152, 10.107, -10.112], [-2.15, 1.897, -10.068], [-1.743, 5.955, -9.779], [1.686, 6.078, -9.883], [-1.941, 8.042, -8.568], [-6.045, 8.043, -8.502], [-6.012, 4.038, -8.552], [1.982, 8.023, -8.471], [-2.0, 3.911, -8.482], [-3.963, 8.022, -7.147], [-4.024, 4.064, -7.089], [-3.978, 11.973, -7.098], [-0.039, 8.026, -7.042], [-0.008, 3.985, -7.039], [-0.009, 10.053, -5.673], [-4.003, 6.047, -5.678], [-4.005, 9.995, -5.682], [0.003, 1.963, -5.67], [-0.002, 6.005, -5.656], [2.004, 6.011, -4.25], [-2.004, 2.004, -4.25], [-2.004, 6.011, -4.25], [-2.004, 10.018, -4.25], [-6.011, 6.011, -4.25], [2.004, 8.014, -2.834], [-2.004, 4.007, -2.834], [-2.004, 8.014, -2.834], [-6.011, 4.007, -2.834], [-6.011, 8.014, -2.834], [-4.007, 8.014, -1.417], [0.0, 0.0, -1.417], [0.0, 4.007, -1.417], [0.0, 8.014, -1.417], [-4.007, 4.007, -1.417], [-4.007, 10.018, 0.0], [0.0, 2.004, 0.0], [0.0, 6.011, 0.0], [0.0, 10.018, 0.0], [-4.007, 6.011, 0.0], [-2.004, 6.011, 1.417], [-2.004, 10.018, 1.417], [-6.011, 6.011, 1.417], [2.004, 6.011, 1.417], [-2.004, 2.004, 1.417], [-2.004, 8.014, 2.834], [-6.011, 4.007, 2.834], [-6.011, 8.014, 2.834], [2.004, 8.014, 2.834], [-2.004, 4.007, 2.834], [0.0, 4.007, 4.25], [0.0, 8.014, 4.25], [-4.007, 4.007, 4.25], [-4.007, 8.014, 4.25], [0.0, 0.0, 4.25], [-0.026, 6.008, 5.683], [-0.008, 10.02, 5.656], [-3.973, 6.007, 5.68], [-4.052, 10.014, 5.672], [0.034, 2.012, 5.674], [-2.029, 10.028, 7.038], [-1.995, 2.046, 7.04], [1.951, 5.979, 7.1], [-5.956, 6.034, 7.092], [-1.999, 5.971, 7.148], [2.007, 8.04, 8.469], [-6.11, 4.007, 8.48], [-5.988, 8.017, 8.559], [-1.977, 8.052, 8.505], [-1.986, 3.946, 8.567], [-4.072, 3.745, 9.78], [0.068, 8.331, 9.892], [-4.007, 8.466, 9.878], [-0.115, 0.157, 10.062], [0.068, 3.145, 10.115], [-3.179, 10.369, 11.728], [-0.33, 10.097, 11.758], [2.122, 6.903, 11.925], [-1.517, 1.718, 11.91], [-6.713, 5.299, 11.954], [-3.928, 4.89, 12.041], [-0.639, 7.269, 12.078], [1.788, 4.112, 12.105], [-3.429, 7.586, 12.139], [-1.128, 4.551, 12.184], [-5.56, 3.651, 14.067], [0.954, 8.537, 14.151], [-1.862, 8.928, 14.173], [3.714, 8.094, 14.181], [-2.736, 3.274, 14.215], [-4.675, 9.303, 14.215], [0.558, 5.711, 14.245], [-5.13, 6.452, 14.245], [0.092, 2.886, 14.259], [-2.284, 6.094, 14.282], [2.124, 6.909, 16.379], [1.71, 4.095, 16.412], [-6.715, 5.287, 16.38], [-3.093, 10.504, 16.346], [-0.669, 7.313, 16.378], [-1.097, 4.502, 16.418], [-1.502, 1.697, 16.391], [-3.492, 7.694, 16.38], [-3.916, 4.884, 16.384], [-0.299, 10.113, 16.345], [0.505, 5.711, 18.571], [0.091, 2.904, 18.586], [3.712, 8.113, 18.554], [-4.7, 9.312, 18.545], [-2.303, 6.099, 18.562], [-2.709, 3.295, 18.57], [0.911, 8.514, 18.557], [-5.117, 6.5, 18.556], [-5.51, 3.691, 18.542], [-1.891, 8.904, 18.529], [-1.119, 4.501, 20.775], [-1.506, 1.705, 20.766], [2.1, 6.921, 20.734], [1.686, 4.127, 20.736], [-3.906, 4.891, 20.731], [-0.292, 10.108, 20.735], [-0.704, 7.306, 20.726], [-6.714, 5.312, 20.732], [-3.102, 10.515, 20.7], [-3.513, 7.708, 20.701]]}, "structure_relaxed_in_r2scan": {"lattice_angstrom": [[4.007, 8.015, 0.0], [-8.015, 4.007, 0.0], [-1.077, -1.277, 37.159]], "species": ["Au", "Au", "Au", "Au", "Au", "Au", "Au", "Au", "Au", "Au", "Au", "Au", "Au", "Au", "Au", "Au", "Au", "Au", "Au", "Au", "Zn", "Au", "Zn", "Zn", "Zn", "Se", "Se", "Se", "Se", "Se", "Zn", "Zn", "Zn", "Zn", "Zn", "Se", "Se", "Se", "Se", "Se", "Zn", "Zn", "Zn", "Zn", "Zn", "Se", "Se", "Se", "Se", "Se", "Zn", "Zn", "Zn", "Zn", "Zn", "Se", "Se", "Se", "Se", "Se", "Zn", "Zn", "Zn", "Zn", "Zn", "Se", "Se", "Se", "Se", "Se", "Zn", "Zn", "Zn", "Zn", "Zn", "Se", "Se", "Se", "Se", "Se", "Zn", "Zn", "Zn", "Zn", "Zn", "Se", "Se", "Se", "Se", "Se", "Zn", "Zn", "Zn", "Zn", "Au", "Au", "Au", "Au", "Au", "Au", "Au", "Au", "Au", "Au", "Au", "Au", "Au", "Au", "Au", "Au", "Au", "Au", "Au", "Au", "Au", "Au", "Au", "Au", "Au", "Au", "Au", "Au", "Au", "Au", "Au", "Au", "Au", "Au", "Au", "Au", "Au", "Au", "Au", "Au", "Au", "Au", "Au", "Au", "Au", "Au", "Au", "Au", "Au", "Au", "Au"], "cartesian_positions_angstrom": [[-4.061, 7.771, -14.294], [-4.855, 2.125, -14.236], [-4.429, 4.924, -14.252], [-3.673, 10.627, -14.238], [-7.272, 5.39, -14.221], [-1.238, 7.315, -14.22], [-2.048, 1.756, -14.163], [1.111, 4.198, -14.192], [1.51, 7.021, -14.146], [-1.627, 4.493, -14.073], [-2.534, 8.92, -12.176], [-6.103, 3.827, -12.082], [-5.583, 6.626, -12.149], [-2.869, 6.127, -12.046], [-5.259, 9.413, -12.089], [0.302, 8.542, -11.904], [-3.283, 3.344, -11.934], [-0.875, 0.148, -11.886], [-0.072, 5.709, -11.781], [-0.356, 2.856, -11.685], [-6.526, 6.005, -9.905], [-1.115, 10.109, -10.087], [-2.171, 1.896, -10.035], [-1.695, 5.929, -9.788], [1.634, 6.063, -9.884], [-1.958, 8.03, -8.569], [-6.05, 8.028, -8.512], [-6.018, 4.042, -8.549], [1.975, 8.005, -8.457], [-2.014, 3.911, -8.456], [-3.975, 8.017, -7.154], [-4.036, 4.064, -7.082], [-3.983, 11.968, -7.095], [-0.057, 8.022, -7.046], [-0.007, 3.981, -7.042], [-0.012, 10.045, -5.668], [-4.006, 6.048, -5.67], [-4.006, 9.99, -5.676], [0.004, 1.963, -5.664], [-0.004, 6.003, -5.652], [2.004, 6.011, -4.25], [-2.004, 2.004, -4.25], [-2.004, 6.011, -4.25], [-2.004, 10.018, -4.25], [-6.011, 6.011, -4.25], [2.004, 8.014, -2.834], [-2.004, 4.007, -2.834], [-2.004, 8.014, -2.834], [-6.011, 4.007, -2.834], [-6.011, 8.014, -2.834], [-4.007, 8.014, -1.417], [0.0, 0.0, -1.417], [0.0, 4.007, -1.417], [0.0, 8.014, -1.417], [-4.007, 4.007, -1.417], [-4.007, 10.018, 0.0], [0.0, 2.004, 0.0], [0.0, 6.011, 0.0], [0.0, 10.018, 0.0], [-4.007, 6.011, 0.0], [-2.004, 6.011, 1.417], [-2.004, 10.018, 1.417], [-6.011, 6.011, 1.417], [2.004, 6.011, 1.417], [-2.004, 2.004, 1.417], [-2.004, 8.014, 2.834], [-6.011, 4.007, 2.834], [-6.011, 8.014, 2.834], [2.004, 8.014, 2.834], [-2.004, 4.007, 2.834], [0.0, 4.007, 4.25], [0.0, 8.014, 4.25], [-4.007, 4.007, 4.25], [-4.007, 8.014, 4.25], [0.0, 0.0, 4.25], [-0.02, 6.01, 5.674], [-0.002, 10.023, 5.651], [-3.968, 6.009, 5.669], [-4.04, 10.013, 5.662], [0.034, 2.017, 5.666], [-2.022, 10.028, 7.043], [-1.989, 2.061, 7.042], [1.96, 5.977, 7.093], [-5.949, 6.044, 7.085], [-1.996, 5.983, 7.146], [2.02, 8.04, 8.443], [-6.096, 4.022, 8.459], [-5.959, 8.021, 8.557], [-1.964, 8.052, 8.504], [-1.975, 3.967, 8.56], [-4.068, 3.69, 9.776], [0.092, 8.362, 9.883], [-3.974, 8.528, 9.889], [-0.097, 0.186, 10.031], [0.09, 3.111, 10.082], [-3.188, 10.38, 11.698], [-0.328, 10.092, 11.747], [2.107, 6.902, 11.88], [-1.51, 1.71, 11.89], [-6.705, 5.299, 11.953], [-3.925, 4.876, 12.044], [-0.652, 7.267, 12.06], [1.781, 4.122, 12.091], [-3.447, 7.604, 12.163], [-1.128, 4.547, 12.143], [-5.569, 3.645, 14.068], [0.965, 8.533, 14.125], [-1.844, 8.926, 14.174], [3.71, 8.085, 14.151], [-2.74, 3.265, 14.2], [-4.674, 9.302, 14.222], [0.556, 5.707, 14.228], [-5.131, 6.448, 14.249], [0.084, 2.879, 14.231], [-2.284, 6.08, 14.274], [2.117, 6.9, 16.376], [1.701, 4.088, 16.422], [-6.718, 5.282, 16.377], [-3.097, 10.502, 16.343], [-0.666, 7.306, 16.367], [-1.094, 4.499, 16.428], [-1.499, 1.694, 16.394], [-3.49, 7.69, 16.385], [-3.91, 4.881, 16.399], [-0.298, 10.115, 16.355], [0.503, 5.706, 18.605], [0.091, 2.895, 18.605], [3.706, 8.101, 18.567], [-4.706, 9.312, 18.551], [-2.303, 6.095, 18.582], [-2.714, 3.289, 18.588], [0.912, 8.507, 18.56], [-5.123, 6.502, 18.566], [-5.52, 3.684, 18.548], [-1.891, 8.893, 18.534], [-1.129, 4.486, 20.795], [-1.52, 1.69, 20.791], [2.091, 6.908, 20.765], [1.677, 4.119, 20.782], [-3.914, 4.882, 20.751], [-0.304, 10.095, 20.766], [-0.714, 7.302, 20.752], [-6.721, 5.302, 20.748], [-3.108, 10.497, 20.721], [-3.525, 7.702, 20.725]]}}, {"contact_face": "(110)", "contact_strains_percent": [3.1, -2.8], "area_angstrom2": 48.2, "formula": "Au34Se21Zn22", "electron_barrier_eV": 1.23, "hole_barrier_eV": 1.06, "interface_energy_J_per_m2": 0.91, "k_mesh": [6, 4, 1], "largest_force_eV_per_angstrom": 0.02, "relaxation_settled": true, "thickest_mixed_layer_angstrom": 0.0, "contact_atoms": 34, "contact_atoms_over_3.6_angstrom_from_the_semiconductors": 24, "structure_from_the_learned_potential": {"lattice_angstrom": [[4.007, 4.007, 0.0], [-8.015, 4.007, 0.0], [-4.021, 0.01, 33.428]], "species": ["Au", "Au", "Au", "Au", "Au", "Au", "Au", "Au", "Au", "Au", "Au", "Zn", "Zn", "Se", "Se", "Se", "Zn", "Zn", "Zn", "Se", "Se", "Se", "Zn", "Zn", "Zn", "Se", "Se", "Se", "Zn", "Zn", "Zn", "Se", "Se", "Se", "Zn", "Zn", "Zn", "Se", "Se", "Se", "Zn", "Zn", "Zn", "Se", "Se", "Se", "Zn", "Zn", "Zn", "Se", "Se", "Se", "Zn", "Zn", "Au", "Au", "Au", "Au", "Au", "Au", "Au", "Au", "Au", "Au", "Au", "Au", "Au", "Au", "Au", "Au", "Au", "Au", "Au", "Au", "Au", "Au", "Au"], "cartesian_positions_angstrom": [[0.001, 6.009, -13.868], [-4.998, 6.995, -13.742], [0.991, 1.015, -13.74], [-2.002, 4.004, -13.733], [-2.534, 6.477, -12.291], [-1.47, 1.534, -12.282], [-4.521, 4.501, -12.261], [0.522, 3.505, -12.259], [-0.002, 6.005, -11.122], [0.879, 1.156, -10.758], [-4.874, 6.854, -10.758], [-2.25, 6.065, -9.792], [-1.77, 1.948, -9.785], [-2.001, 4.006, -8.52], [2.083, 3.92, -8.509], [-6.086, 4.089, -8.511], [0.033, 3.995, -7.119], [-4.036, 4.017, -7.117], [-8.012, 4.008, -7.022], [-4.004, 5.986, -5.654], [-0.003, 2.027, -5.654], [-0.0, 6.01, -5.706], [-2.004, 2.004, -4.25], [-2.004, 6.011, -4.25], [2.004, 2.004, -4.25], [-2.004, 4.007, -2.834], [-6.011, 4.007, -2.834], [2.004, 4.007, -2.834], [0.0, 0.0, -1.417], [0.0, 4.007, -1.417], [-4.007, 4.007, -1.417], [0.0, 2.004, 0.0], [0.0, 6.011, 0.0], [-4.007, 6.011, 0.0], [-2.004, 6.011, 1.417], [2.004, 2.004, 1.417], [-2.004, 2.004, 1.417], [-6.011, 4.007, 2.834], [2.004, 4.007, 2.834], [-2.004, 4.007, 2.834], [0.0, 4.007, 4.25], [-4.007, 4.007, 4.25], [-8.014, 4.007, 4.25], [-0.027, 6.013, 5.655], [-4.011, 6.011, 5.706], [0.023, 2.001, 5.655], [-2.006, 2.003, 7.02], [-1.997, 5.978, 7.116], [1.992, 2.036, 7.119], [-1.923, 3.928, 8.509], [1.917, 4.085, 8.512], [-6.015, 4.006, 8.518], [-3.957, 3.77, 9.786], [-0.056, 0.249, 9.792], [-0.854, 2.874, 10.755], [0.838, 5.134, 10.758], [-4.015, 6.012, 11.12], [-1.514, 5.489, 12.258], [1.497, 2.52, 12.262], [-3.55, 3.472, 12.281], [-0.478, 0.533, 12.287], [-6.021, 4.007, 13.727], [0.975, 5.022, 13.74], [-0.998, 2.996, 13.743], [-4.02, 6.012, 13.868], [-3.51, 3.498, 15.227], [1.482, 2.512, 15.245], [-1.508, 5.51, 15.244], [-0.522, 0.517, 15.228], [-4.02, 6.017, 16.714], [0.988, 5.016, 16.714], [-6.024, 4.013, 16.712], [-1.016, 3.012, 16.714], [-0.518, 0.517, 18.182], [-3.515, 3.507, 18.183], [1.477, 2.522, 18.198], [-1.503, 5.509, 18.201]]}, "structure_relaxed_in_r2scan": {"lattice_angstrom": [[4.007, 4.007, 0.0], [-8.015, 4.007, 0.0], [-4.021, 0.009, 33.37]], "species": ["Au", "Au", "Au", "Au", "Au", "Au", "Au", "Au", "Au", "Au", "Au", "Zn", "Zn", "Se", "Se", "Se", "Zn", "Zn", "Zn", "Se", "Se", "Se", "Zn", "Zn", "Zn", "Se", "Se", "Se", "Zn", "Zn", "Zn", "Se", "Se", "Se", "Zn", "Zn", "Zn", "Se", "Se", "Se", "Zn", "Zn", "Zn", "Se", "Se", "Se", "Zn", "Zn", "Zn", "Se", "Se", "Se", "Zn", "Zn", "Au", "Au", "Au", "Au", "Au", "Au", "Au", "Au", "Au", "Au", "Au", "Au", "Au", "Au", "Au", "Au", "Au", "Au", "Au", "Au", "Au", "Au", "Au"], "cartesian_positions_angstrom": [[0.002, 6.008, -13.869], [-5.0, 7.004, -13.738], [0.994, 1.004, -13.737], [-2.001, 4.004, -13.729], [-2.535, 6.481, -12.289], [-1.471, 1.528, -12.285], [-4.535, 4.507, -12.271], [0.531, 3.5, -12.27], [-0.002, 6.006, -11.128], [0.871, 1.162, -10.757], [-4.874, 6.844, -10.756], [-2.254, 6.064, -9.791], [-1.76, 1.945, -9.788], [-2.003, 4.005, -8.512], [2.084, 3.917, -8.5], [-6.09, 4.091, -8.5], [0.035, 4.005, -7.114], [-4.041, 4.007, -7.114], [-8.014, 4.006, -7.02], [-4.005, 5.986, -5.653], [-0.002, 2.027, -5.653], [0.0, 6.01, -5.692], [-2.004, 2.004, -4.25], [-2.004, 6.011, -4.25], [2.004, 2.004, -4.25], [-2.004, 4.007, -2.834], [-6.011, 4.007, -2.834], [2.004, 4.007, -2.834], [0.0, 0.0, -1.417], [0.0, 4.007, -1.417], [-4.007, 4.007, -1.417], [0.0, 2.004, 0.0], [0.0, 6.011, 0.0], [-4.007, 6.011, 0.0], [-2.004, 6.011, 1.417], [2.004, 2.004, 1.417], [-2.004, 2.004, 1.417], [-6.011, 4.007, 2.834], [2.004, 4.007, 2.834], [-2.004, 4.007, 2.834], [0.0, 4.007, 4.25], [-4.007, 4.007, 4.25], [-8.014, 4.007, 4.25], [-0.024, 6.013, 5.657], [-4.009, 6.011, 5.695], [0.021, 2.002, 5.657], [-2.005, 2.003, 7.031], [-2.003, 5.978, 7.118], [2.0, 2.038, 7.119], [-1.92, 3.93, 8.515], [1.915, 4.086, 8.516], [-6.014, 4.008, 8.519], [-3.959, 3.757, 9.804], [-0.053, 0.258, 9.807], [-0.837, 2.86, 10.754], [0.826, 5.156, 10.755], [-4.015, 6.013, 11.14], [-1.511, 5.476, 12.269], [1.494, 2.539, 12.272], [-3.548, 3.475, 12.301], [-0.478, 0.535, 12.303], [-6.021, 4.008, 13.726], [0.979, 5.015, 13.74], [-1.001, 3.005, 13.741], [-4.02, 6.013, 13.881], [-3.511, 3.5, 15.218], [1.482, 2.52, 15.248], [-1.506, 5.502, 15.247], [-0.52, 0.515, 15.219], [-4.019, 6.016, 16.689], [0.982, 5.032, 16.698], [-6.023, 4.012, 16.687], [-1.007, 2.993, 16.697], [-0.523, 0.509, 18.144], [-3.51, 3.511, 18.144], [1.475, 2.512, 18.158], [-1.5, 5.515, 18.159]]}}], "notes_on_the_results": {"notes": ["the chemical potentials given are in the middle of the range that the two crystals allow; the search could add or remove atoms at those, as if from a reservoir, and the interface energy includes what that gained; had the two crystals been their only source, with pure elements left over, the same cells would give about 1.0 J/m², or less if those elements reacted in turn", "the calculated gap is 0.2 to 0.4 eV narrower than the measured one"]}, "run_times": ["structure search with the learned potential PET-MAD, 5 runs (77 to 166 atoms): 259 to 548 s each on 16 vCPUs (Intel Xeon).", "r²SCAN relaxation in our DFT code, 4 runs (77 to 166 atoms): 126 to 424 s each on 16 vCPUs (AMD EPYC, Intel Xeon).", "r²SCAN single point in our DFT code (116 atoms): 1,617 s on 16 vCPUs (Intel Xeon).", "r²SCAN single point in our DFT code, 2 runs (145 to 166 atoms): 177 to 226 s each on 60 vCPUs (AMD EPYC).", "r²SCAN single point in our DFT code (77 atoms): 152 s on 16 vCPUs (AMD EPYC)."]}